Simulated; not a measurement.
{"formula": "Pb3Bi2S6", "space_group": "C2/m", "property": "Bader charges", "method": {"name": "r²SCAN+rVV10, with Bader's analysis of the density", "program": "our DFT code", "known_error": "In our tests on over 100 crystals, our DFT code's and VASP's mean charges of an element differed by 0.01 e in the median, and by about 0.3 e at most, in perchlorates, where our DFT code's match a calculation with all the electrons."}, "notes": ["Sites are numbered by element in the order of the structure's list, and are given only where an element's atoms differ by 0.05 e or more.", "A Bader charge is not an oxidation state: in a salt it's usually smaller, and in an alloy it also counts how the atoms share the space.", "Our own script averages the atoms' charges, and gives any maximum of the density on a bond between two like atoms of a non-metal or metalloid to those atoms.", "The values leave out spin–orbit coupling.", "The remaining notes are on the crystal's structure and ground state.", "The ground state's two gaps alone don't show whether spin–orbit coupling has inverted the bands.", "Without spin–orbit coupling, the gap in r²SCAN+rVV10 of a compound of Pb, Bi or Po can be far wider than the real one, as it is in PbTe and Bi₂Te₃.", "With spin–orbit coupling a gap in r²SCAN+rVV10 is usually too narrow, unless the bands are inverted, so it needn't be nearer the real one than the gap without."], "structure": {"cell": {"a": 13.523, "b": 4.074, "c": 20.939, "beta": 92.71}, "sites": [["Pb", "4i", 0.0775, 0, 0.3643], ["Pb", "4i", 0.1742, 0, 0.7639], ["Pb", "4i", 0.3643, 0, 0.0456], ["Bi", "4i", 0.0959, 0, 0.1352], ["Bi", "4i", 0.3589, 0, 0.4506], ["S", "2a", 0, 0, 0], ["S", "2c", 0, 0, 0.5], ["S", "4i", 0.1829, 0, 0.2504], ["S", "4i", 0.266, 0, 0.8977], ["S", "4i", 0.2697, 0, 0.5822], ["S", "4i", 0.4356, 0, 0.3358], ["S", "4i", 0.464, 0, 0.1637]], "relaxed_in": "r²SCAN+rVV10", "starting_structure": "a calculated one from the Materials Project"}, "values": {"mean_charges_e": {"Pb": 1.07, "Bi": 1.34, "S": -0.98}, "charges_of_unlike_sites_e": {"Pb1": 1.07, "Pb2": 1.11, "Pb3": 1.03, "S1": -1.05, "S2": -1.04, "S3": -0.94, "S4": -1.03, "S5": -0.97, "S6": -0.95, "S7": -0.96}, "mean_basin_volumes_Å3": {"Pb": 24.7, "Bi": 22.2, "S": 28.3}}, "ground_state": {"method": "r²SCAN+rVV10", "program": "our DFT code", "energy_above_hull_meV_per_atom": 4, "magnetic_order": "none"}, "run_times": {"this_property": ["Our DFT code, r²SCAN+rVV10 single point with Bader charges (22 atoms, 80 k-points): 33 s on 16 vCPUs (AMD EPYC)."]}}